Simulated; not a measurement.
{"formula": "HfS3", "space_group": "P2_1/m", "property": "point defect", "of": {"defect": "P on S's site", "site": ["S", "2e", 0.0302, 0.25, 0.8277]}, "method": {"name": "r²SCAN+rVV10 supercell at one k-point, searched from several starting structures in PBEsol, corrected for its size, and set against HSE06's band edges", "program": "VASP 6.6.1, with our DFT code for the band edges and the permittivity, and pydefect 0.10.1 for the correction", "known_error": "Twenty-four acceptors' levels were 0.26 eV from measured ones on average, and mostly too deep; formation energies were 0.5 eV off for Schottky and Frenkel pairs, nearly all in halides, and a like calculation of neutral oxygen vacancies was 0.8 eV off."}, "notes": ["The remaining notes are on the crystal's structure and ground state.", "The gap in r²SCAN+rVV10 is typically 20 to 30% too narrow, by our tests."], "caution": "Some of these results are doubtful; see the notes after them.", "structure": {"cell": {"a": 5.104, "b": 3.596, "c": 8.987, "beta": 97.43}, "sites": [["Hf", "2e", 0.2149, 0.25, 0.3453], ["S", "2e", 0.0302, 0.25, 0.8277], ["S", "2e", 0.6233, 0.25, 0.8301], ["S", "2e", 0.7377, 0.25, 0.4466]], "relaxed_in": "r²SCAN+rVV10", "starting_structure": "a calculated one from the Materials Project"}, "values": {"host_band_gap_eV": 1.97, "stable_charges": [3, 2, 1, 0, -1], "transition_levels": [{"charges": "+3/+2", "above_valence_band_eV": 0.21, "below_conduction_band_eV": 1.76}, {"charges": "+2/+1", "above_valence_band_eV": 0.42, "below_conduction_band_eV": 1.55}, {"charges": "+1/0", "above_valence_band_eV": 1.01, "below_conduction_band_eV": 0.96}, {"charges": "0/-1", "above_valence_band_eV": 1.25, "below_conduction_band_eV": 0.72}], "formation_energy_with_fermi_level_at_valence_band_top_eV": {"+3": 0.48, "+2": 0.69, "+1": 1.11, "0": 2.13, "-1": 3.38}, "formation_energy_with_fermi_level_in_mid_gap_eV": 2.1, "growth_for_these_energies": {"favours_the_defect": "most", "chemical_potentials_from_elements_at_0_K_eV": {"P": -0.51, "S": -0.15}, "in_equilibrium_with": ["solid HfS₂ from the Materials Project", "solid HfP₂S₇ (structure by analogy)"]}, "unpaired_electrons": {"+3": 0, "+2": 1, "+1": 0, "0": 1, "-1": 0}, "capture_of_a_carrier": {"charge_before": -1, "captures": "hole", "zero_phonon_line_eV": 1.25, "relaxation_energy_eV": 0.28, "mean_phonon_energy_meV": 29, "huang_rhys_factor": 9.4, "classical_barrier_to_nonradiative_capture_eV": 0.87, "emission_peak_if_radiative_eV": 0.98, "emission_width_at_300_K_eV": 0.3}}, "ground_state": {"method": "r²SCAN+rVV10", "program": "our DFT code", "energy_above_hull_meV_per_atom": 0, "magnetic_order": "none"}, "notes_on_the_results": {"notes": ["Charges from +3 to −1 were calculated, in a supercell of 48 atoms whose images lie 9.7 Å apart. There, at one k-point, VASP relaxed 16 defect structures with PBEsol, and then, with r²SCAN+rVV10, the best at each charge that the defect held. A relaxation stops, often at its first step in the second functional, once it is predicted to gain under 4 meV more in the first or 8 meV in the second, and that gain is counted. One that runs out of steps may have up to 50 meV left. The size correction (after Kumagai and Oba) uses a static permittivity of 5.8 to 14.6 by axis. Of three sites it is on the one that is lowest at a charge of −1, by 0.03 and 0.70 eV in PBEsol. Its other charges were started only there, and on another site its levels may differ.", "Aligned by the mean electrostatic potential, HSE06's valence-band top lies 0.34 eV below r²SCAN+rVV10's, and its conduction-band bottom 0.20 eV above r²SCAN+rVV10's, whose gap is 1.43 eV with the supercell's settings. These values leave out spin–orbit coupling, which hardly changes the ground state's gap. Unless it is said below, a deep level stays put while those edges move, so its depth changes by that edge's shift.", "At a charge of −1, it has 1 S at 2.14 Å and 2 Hf at 2.56 Å, where S had 1 S at 2.08 Å and 2 Hf at 2.59 Å. At a charge of 0, with one unpaired electron and 45% of the atoms' spin on one P, it has 1 S at 2.07 Å, where S had 1 S at 2.08 Å. At a charge of +1, it has 2 S at 2.10 to 2.17 Å, where S had 1 S at 2.08 Å, and lies 0.7 Å off the site, and one S atom has moved 0.8 Å towards the defect's site. At a charge of +2, with one unpaired electron and 43% of the atoms' spin on one P, it has 2 S at 2.06 to 2.13 Å, where S had 1 S at 2.08 Å, and lies 0.8 Å off the site, and one S atom has moved 0.8 Å towards the defect's site. At a charge of +3, it has 3 S at 2.08 to 2.22 Å, where S had 1 S at 2.08 Å, and lies 1.2 Å off the site, and one S atom has moved 0.8 Å towards the defect's site.", "At a charge of −1 the defect can capture a hole from the valence-band top, which frees 1.25 eV. The atoms then move, by 1.9 amu^½ Å in mass-weighted distance, and give 0.28 eV to phonons, so the emission peaks at 0.98 eV. Of that relaxation, 0.08 eV is the correction for the cell's size, mostly for the ions' polarisation beyond it. The motion and its forces are only those within the cell. By the forces that set off that motion, the phonons' mean energy is 29 meV, and so the Huang–Rhys factor is 9.4. That makes the band 0.21 eV wide at half its height in the cold, and 0.30 eV at 300 K. The two states' parabolas cross 0.87 eV up, which is the classical barrier to capture without light. Any error in HSE06's gap passes into these energies. Stiff modes rule the phonons' mean energy, so the Huang–Rhys factor is a lower bound. In our tests in GaN, this method's emission peaks were 0.15 to 0.9 eV too low.", "So near the valence-band top, and at so high a charge, (+3/+2) may not lie in the gap at all, given the error of the correction for the cell's size.", "The level (+3/+2) lies inside r²SCAN's own valence band, and would leave the gap if it moved with that edge to HSE06's. The charge +2 is stable by only 0.11 eV, which is within this method's error, so it may not be stable at all. Only the nearest neighbours are listed, so longer bonds may be left out."]}, "run_times": {"this_property": ["Our DFT code, r²SCAN single point, 2 runs (8 atoms): 3 s (60 k-points) and 7 s (252 k-points) on 4 vCPUs (AMD EPYC).", "Our DFT code, r²SCAN single point with band energies, 4 runs (8 atoms): from 4 s (60 k-points, bands at 11 k-points) to 10 s (120 k-points, bands at 4 k-points) on 4 vCPUs, summing to 27 s.", "Our DFT code, HSE06 single point with band energies (8 atoms, 96 k-points, bands at 4 k-points): 96 s on 16 vCPUs (Intel Xeon).", "Our DFT code, r²SCAN DFPT Γ-point phonons, permittivity and Born charges with their ground state (8 atoms, 96 k-points, 640-point k-mesh for the field's response in a reduced basis): 3.9 min on 16 vCPUs (AMD EPYC).", "pydefect, finite-size charge corrections, 18 runs: 2 s each on 4 vCPUs (Intel Xeon), summing to 36 s.", "Its runs, timed or not, include those on the perfect crystal, and any on an element, but not those behind its hull of competing phases."]}}